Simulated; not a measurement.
{"formula": "Fe2NiPt", "space_group": "Pmmm", "property": "magnetic ground state among collinear orders", "method": {"name": "r²SCAN", "program": "dft", "known_error": "On metals of V to Ni other than oxides and halides in our tests, it told rightly whether a magnet has a net moment or is an antiferromagnet in 82 of 96, made strong magnets' net moments 14% too large on average, and gave moments to 13 of 22 that have no magnetic order. Its competing phases and elements may have used any of our builds. Put on one zero, their energies agreed within 0.13 meV per atom in nine of ten, but about one magnetic run in fifty ended in another state."}, "notes": ["The moments are spins alone, and a site's is that within a sphere whose radius is about 0.4 of its atom's shortest bond.", "The values with spin–orbit coupling rest on a further run, with no atom moved and the spins started along c. All the others leave it out.", "Moments that are too large can reverse the polarisation's sign, as they do in iron.", "r²SCAN puts the magnetic metals Cr, Fe and Co too low in energy beside many of their compounds, so one that has been made can seem unstable, most of all where that element is among its competing phases.", "In our tests r²SCAN made most magnetic metals' net moments too large, a few by over half. A weak moment can be several times too large, and even a large one may not be real."], "caution": "Some of these results are doubtful; see the notes after them.", "values": {"magnetic_order": "ferromagnetic", "kind_of_order_is_decided_in_this_method": true, "net_moment_μB_per_formula_unit": 7.11, "magnetisation_T": 1.64, "site_moments_μB": {"Fe": 3.11, "Ni": 0.83, "Pt": 0.36}, "spin_polarisation_at_fermi_level_percent": -56, "with_spin_orbit": {"sizes_of_spin_moments_μB": {"Fe": 3.1, "Ni": 0.83, "Pt": 0.35}, "net_spin_moment_μB_per_formula_unit": 7.1}, "without_it_on_the_same_k_points": {"sizes_of_spin_moments_μB": {"Fe": 3.11, "Ni": 0.83, "Pt": 0.36}, "net_spin_moment_μB_per_formula_unit": 7.12}, "list_of_orders": [{"order": "parallel spins", "energy_meV_per_magnetic_atom": 0}, {"order": "spins opposed in none of the Fe–Fe pairs at 2.45 Å, none at 2.66 Å, all at 2.80 Å and none at 3.62 Å", "energy_meV_per_magnetic_atom": 41}, {"order": "spins opposed in none of the Fe–Fe pairs at 2.45 Å, half at 2.66 Å, none at 2.80 Å and 1/4 at 3.62 Å", "energy_meV_per_magnetic_atom": 84}, {"order": "spins opposed in none of the Fe–Fe pairs at 2.45 Å, none at 2.66 Å, none at 2.80 Å and half at 3.62 Å", "energy_meV_per_magnetic_atom": 99}, {"order": "spins opposed in all of the Fe–Fe pairs at 2.45 Å, none at 2.66 Å, all at 2.80 Å and half at 3.62 Å", "energy_meV_per_magnetic_atom": 141}]}, "measured": ["Measured on Fe2NiPt (L1_0, P4/mmm): saturation magnetisation 1.66 T (film on MgO, nominal 25 at.% Ni, SQUID magnetometry)."], "structure": {"cell": {"a": 2.663, "b": 3.624, "c": 5.236}, "sites": [["Fe", "2q", 0, 0, 0.2332], ["Ni", "1f", 0.5, 0.5, 0], ["Pt", "1h", 0.5, 0.5, 0.5]], "relaxed_in": "r²SCAN", "starting_structure": "a calculated one from the Alexandria database"}, "ground_state": {"method": "r²SCAN", "program": "dft", "energy_above_hull_meV_per_atom": 28}, "notes_on_the_results": {"notes": ["By their coarse meshes of k-points, the list's energies can be several meV off.", "The polarisation is averaged over about 0.1 eV, and is negative since it favours the minority spin.", "The crystal lies 28 meV per atom above another structure of this formula, one from Alexandria in space group P4/mmm.", "This is the lowest state found from 19 collinear starts. The list's distances and energies, per Fe or Ni atom, are from rougher runs with fewer k-points, on the structure relaxed from parallel spins. With the two compared states relaxed and with the full k-points, the best other state of short period (spins opposed in none of the pairs at 2.45 Å, all at 2.66 Å, none at 2.80 Å and half at 3.62 Å) lies 96 meV per Fe or Ni atom higher. An order that turns over less often, as with two layers up and two down, or unevenly, as with one spin in four, lies closer to parallel spins, at +37 meV per Fe or Ni atom with the full k-points, but isn't counted as the best other state. At least one more order whose period is longer than the shortest in its direction lies closer too, and isn't counted either. The list leaves out further states, from +105 up."]}}